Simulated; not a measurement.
{"material": "A free film of rock salt (Fm-3m) GaN with (110) faces, 10 layers of cations thick, in a 2×2 cell, at its crystal's own lattice, with 5 × (H2O taken up) on each face of the cell", "series": ["A free film of a compound in the phase rock salt (Fm-3m) with (110) faces, 10 layers of cations thick, in a 2×2 cell, at its crystal's own lattice, with 5 × (H2O taken up) on each face of the cell. What changes is the compound.", "A free film of rock salt (Fm-3m) GaN with (110) faces, 10 layers of cations thick, in a 2×2 cell, at its crystal's own lattice, with n × (H2O taken up) on each face of the cell. What changes is the number n.", "A free film of rock salt (Fm-3m) GaN with (110) faces, 10 layers of cations thick, in a 2×2 cell, at its crystal's own lattice, with both faces ended alike. What changes is the ending."], "method": "Plane-wave PAW DFT in VASP 6.6.1, with static nuclei and a 600 eV cutoff, on a neutral periodic film of Ga40N40H20O10 with 14 Å of vacuum and a dipole correction. It was cut from the crystal's r²SCAN+rVV10 structure (indexed on a cell of 4.218, 4.218 and 4.218 Å at 90.0°, 90.0° and 90.0°), with a face of 5.965 × 8.436 Å at 90.0°. Energies are on a 2×2 k-mesh that is shifted off Γ. Levels are on a 3×2 one with Γ, which can miss a band's edge, and so are HSE06's energies, as differences from r²SCAN+rVV10's. One-shot HSE06 is HSE06's energy and levels on r²SCAN+rVV10's orbitals, without self-consistency. There is no vibrational energy, substrate or electrode. The learned potential PET-MAD, with an electrostatic term of ours, relaxed 1456 arrangements of a face on 1 cut of the crystal, with the inside held, and then 46 whole films. It also relaxed 4 starts made from the forms that like films take at another thickness or strain, in a smaller cell or in a like compound. With steps from PET-MAD, r²SCAN+rVV10 relaxed 6 structures, and this is the lowest that keeps the phase. The others ended +0.02, +0.05, +1.73, +1.90 and +1.99 eV from it. No larger cell was searched, and no other phase unless this film or a like one fell into it. Its cations were cut only as they can be in the face's smallest cell. Every atom was free, with no symmetry. The other functionals' values are single points on that structure and on its crystal's. By our own marks, a film keeps its phase if at most a twentieth of its middle layers' bonds break, as few are new, and as vectors they lie within 0.35 Å of the crystal's on average. A bond that moves by over 1.2 Å counts as broken.", "known_errors": ["r²SCAN+rVV10's adsorption energies of water, with no vibrations, against 10 heats measured on oxides' powders: 39% off on average (our mark is 25%), and 10 are too large in size; the changes between them are 59% off (mark 50%), and 26 of 33 go the right way. This missed our marks.", "r²SCAN+rVV10's adsorption energies of water and ammonia, with no vibrations, against 6 from thermal desorption off single faces of TiO2 and MgO: 24% off on average (our mark is 25%), and 5 are too large in size; the changes between them are 40% off (mark 50%), and 6 of 6 go the right way. This met our marks.", "r²SCAN+rVV10's surface energies with water, against 7 measured on powders: 62% off on average (our mark is 25%), and 0 are too large in size; the changes between them are 92% off (mark 50%), and 13 of 17 go the right way. This missed our marks.", "The crystals' ionisation energies in HSE06, one-shot or self-consistent, against 9 from photoemission on oxides and GaN: 7% off on average (our mark is 10%), and 3 are too large in size; the changes between them are 71% off (mark 50%), and 24 of 27 go the right way. This missed our marks.", "A search with twice the effort, from another seed, found a lower form, by over 0.02 J/m², in 3 of 34 films with an ending or moved ions that keep their phase. The largest gain was 0.09 J/m², or 8% of their mean surface energy.", "The records give the forms so found, but a film with no such start may have missed as much.", "With hydrogen on the faces, the levels depend on which of several nearly tied arrangements is lowest. In 33 of our first 94 watered films with several forms, those within 0.1 eV of each other differed by over 0.5 eV in the vacuum's step, and by up to 1.9 eV, or 30% of an ionisation energy.", "In PBEsol, Quantum ESPRESSO's energies for each area differ from VASP's by 1.1% on average, in 82 of our bare films.", "On average over the 22 of our bare GaN films that had both, one-shot HSE06 differs from self-consistent HSE06 by 0.2% in the energy for each area, +0.15 eV (+2.4%) in the ionisation energy and -0.00 eV (-0.1%) in the gap."], "doubts": ["Some of these results are doubtful; see the notes after them."], "thickness_at_the_crystal's_density_nm": 1.49, "r²SCAN+rVV10_phase": "Of the 144 bonds that its middle has as cut, it has broken 0, and it has made 0 new. As vectors they lie 0.08 Å from the crystal's. The coordination there is 5.9. So it keeps its phase.", "energies": {"about": "The film's energy over that of its crystal and the gases, for the area of its two faces, so it's their mean. The cell takes up 10 H2O, as free molecules at 0 K.", "surface_energy_J_per_m2": {"r²SCAN+rVV10": -2.358, "r²SCAN": -2.481, "PBEsol": -2.225, "LDA": -2.676, "one-shot HSE06": -2.232}, "the_compound's_usual_phase": "wurtzite (P6₃mc)", "the_film's_energy_over_that_phase's_crystal_and_the_gases_meV_per_cation": {"r²SCAN+rVV10": 497.5, "r²SCAN": 539.8, "PBEsol": 523.9, "LDA": 452.3, "one-shot HSE06": 621.2}, "its_own_crystal's_part_of_that_meV_per_cation": {"r²SCAN+rVV10": 867.8, "r²SCAN": 929.5, "PBEsol": 873.2, "LDA": 872.5, "one-shot HSE06": 971.7}, "coverage": "9.94 × (H2O taken up) per nm²", "energy_of_the_change_from_the_bare_film_eV": {"for": "each (H2O taken up)", "r²SCAN+rVV10": -2.965, "r²SCAN": -2.845, "PBEsol": -2.604, "LDA": -3.001, "one-shot HSE06": -2.704, "methods_agree_on_the_sign": "yes"}}, "r²SCAN+rVV10_stress": {"about": "The film's stress beyond its crystal's, as the mean of its two faces. It's positive where a face would shrink, and x is along the cell's first axis.", "surface_stress_N_per_m": {"xx": -3.94, "yy": -1.41, "xy": -0.01}}, "levels_eV": {"the_top's_vacuum_over_the_bottom's": {"r²SCAN+rVV10": 0.02, "r²SCAN": 0.02, "PBEsol": 0.02, "LDA": 0.02}, "about_the_edges": "Against the vacuum beside each face. The film's own edges are its last filled and first empty levels, wherever in the film they lie. The crystal's edges are those of the bulk, placed by the mean potential at the middle layers' cations, so they leave out surface states and confinement.", "the_film's_own_edges": {"r²SCAN+rVV10": {"top": {"ionisation_energy": 3.6, "electron_affinity": 1.7}, "bottom": {"ionisation_energy": 3.58, "electron_affinity": 1.68}, "gap": 1.9}, "one-shot HSE06": {"top": {"ionisation_energy": 4.09, "electron_affinity": 1.48}, "bottom": {"ionisation_energy": 4.07, "electron_affinity": 1.46}, "gap": 2.61}}, "the_crystal's_edges": {"r²SCAN+rVV10": {"top": {"ionisation_energy": 3.51, "electron_affinity": 2.39}, "bottom": {"ionisation_energy": 3.49, "electron_affinity": 2.37}, "gap": 1.12}, "one-shot HSE06": {"top": {"ionisation_energy": 3.98, "electron_affinity": 2.17}, "bottom": {"ionisation_energy": 3.96, "electron_affinity": 2.15}, "gap": 1.81}}, "change_in_the_crystal's_ionisation_energy_from_the_bare_film_as_the_faces'_mean": {"r²SCAN+rVV10": -1.78, "one-shot HSE06": -1.79, "methods_agree_on_the_sign": "yes"}}, "r²SCAN+rVV10_structure": {"about": "Coordinations are Hoppe's effective ones, with their weighted bond lengths. An anion's charge is Bader's, with its hydrogens'. A face's anions are those down to 1.2 Å under its outer layer of cations.", "space_group_within_0.05_A": "P1", "its_cut_leaves_two_like_faces": true, "the_crystal": {"coordination": 6.0, "bond_A": 2.109, "bader_charge_e": 1.74, "anions": ["4 N on 6 cations at 2.11 Å, -1.74 e"]}, "layers_of_cations_from_the_top": {"coordination": [4.6, 5.1, 5.8, 5.9, 6.0, 6.0, 5.9, 5.7, 5.1, 4.6], "bond_A": [1.969, 2.023, 2.09, 2.1, 2.107, 2.107, 2.1, 2.089, 2.021, 1.967], "bader_charge_e": [1.81, 1.78, 1.74, 1.73, 1.73, 1.73, 1.73, 1.74, 1.78, 1.81]}, "spacings_between_them_A": [1.957, 1.538, 1.478, 1.496, 1.484, 1.496, 1.478, 1.538, 1.96], "their_changes_from_the_crystal's_percent": [31.3, 3.1, -0.9, 0.3, -0.5, 0.3, -0.9, 3.2, 31.4], "each_face's_anions_and_any_foreign_ones_inside": {"top": ["1 NH on 3 cations at 1.94 Å, -1.09 e", "1 NH2 on 1 cation at 1.90 Å, -0.59 e", "3 NH2 on 2 cations at 1.98 Å, -0.53 e", "1 O on 2 cations at 1.82 Å, -1.29 e", "1 O on 3 cations at 1.95 Å, -1.31 e", "2 O on 4 cations at 2.03 Å, -1.33 e"], "bottom": ["1 NH on 3 cations at 1.94 Å, -1.09 e", "1 NH2 on 1 cation at 1.90 Å, -0.59 e", "3 NH2 on 2 cations at 1.98 Å, -0.53 e", "1 O on 2 cations at 1.82 Å, -1.29 e", "1 O on 3 cations at 1.95 Å, -1.31 e", "2 O on 4 cations at 2.03 Å, -1.33 e"], "inside": ["2 NH on 4 cations at 2.10 Å, -1.15 e", "2 O on 4 cations at 2.08 Å, -1.37 e"]}, "cell_A": [[5.965, 0.0, 0.0], [0.0, 8.436, 0.0], [0.0, 0.0, 34.9]], "fractional_positions": {"H": "0.1922 0.1656 0.7998; 0.0144 0.3083 0.7921; 0.7203 0.0375 0.7652; 0.3027 0.4222 0.7548; 0.7757 0.5880 0.7494; 0.3151 0.6179 0.7478; 0.7743 0.3941 0.7476; 0.8333 0.8959 0.7404; 0.0956 0.8051 0.7101; 0.1884 0.9859 0.6717; 0.9399 0.2653 0.3284; 0.8467 0.4450 0.2898; 0.5835 0.3541 0.2594; 0.0653 0.6323 0.2521; 0.5263 0.8558 0.2520; 0.5273 0.6619 0.2502; 0.0528 0.8280 0.2451; 0.4717 0.2127 0.2343; 0.7654 0.9428 0.2076; 0.9446 0.0850 0.2002", "N": "0.1403 0.2453 0.7799; 0.7938 0.0134 0.7396; 0.3069 0.5106 0.7346; 0.7904 0.4937 0.7315; 0.0486 0.7336 0.6879; 0.7264 0.0068 0.6515; 0.2685 0.4913 0.6500; 0.2392 0.0139 0.6447; 0.9846 0.7446 0.6077; 0.0027 0.2575 0.6070; 0.5087 0.2527 0.6052; 0.4864 0.7462 0.6047; 0.7617 0.9992 0.5655; 0.2600 0.0019 0.5639; 0.7517 0.5007 0.5637; 0.2513 0.4987 0.5635; 0.0049 0.2487 0.5217; 0.0133 0.7512 0.5217; 0.5126 0.7516 0.5207; 0.5066 0.2488 0.5204; 0.2629 0.4979 0.4789; 0.7551 0.0008 0.4789; 0.2563 0.0017 0.4787; 0.7631 0.4995 0.4784; 0.0012 0.7513 0.4367; 0.0086 0.2483 0.4362; 0.5017 0.7494 0.4358; 0.5114 0.2506 0.4341; 0.2354 0.5036 0.3950; 0.2586 0.9976 0.3943; 0.7525 0.9926 0.3932; 0.7340 0.5052 0.3922; 0.9890 0.2352 0.3554; 0.0176 0.7589 0.3501; 0.4760 0.2431 0.3480; 0.7994 0.5165 0.3120; 0.5417 0.7563 0.2681; 0.0573 0.7396 0.2653; 0.5441 0.2365 0.2601; 0.8913 0.0052 0.2200", "Ga": "0.0779 0.1357 0.7337; 0.5583 0.0305 0.6995; 0.0576 0.5051 0.6986; 0.5388 0.4996 0.6943; 0.8009 0.7817 0.6549; 0.2902 0.7374 0.6502; 0.7715 0.2432 0.6486; 0.2677 0.2526 0.6481; 0.5078 0.9969 0.6077; 0.0124 0.5024 0.6069; 0.5081 0.4989 0.6057; 0.0096 0.0003 0.6052; 0.7531 0.7485 0.5651; 0.7565 0.2510 0.5640; 0.2587 0.2504 0.5636; 0.2555 0.7498 0.5635; 0.0060 0.4999 0.5215; 0.5054 0.0000 0.5212; 0.0064 0.9999 0.5211; 0.5065 0.5002 0.5209; 0.7564 0.2501 0.4788; 0.2567 0.7497 0.4787; 0.7556 0.7503 0.4786; 0.2555 0.2500 0.4785; 0.0054 0.5003 0.4365; 0.0090 0.9997 0.4362; 0.5057 0.9991 0.4359; 0.5026 0.5015 0.4347; 0.7600 0.2501 0.3948; 0.2584 0.7513 0.3940; 0.7618 0.7476 0.3930; 0.2578 0.2534 0.3920; 0.0177 0.9974 0.3517; 0.5212 0.0070 0.3514; 0.0409 0.5140 0.3496; 0.5515 0.4679 0.3448; 0.2905 0.7510 0.3053; 0.8078 0.7452 0.3013; 0.3088 0.2184 0.3001; 0.8282 0.1144 0.2662", "O": "0.2990 0.9913 0.7259; 0.0273 0.2668 0.6905; 0.5264 0.2582 0.6876; 0.5466 0.7313 0.6853; 0.7581 0.4833 0.6488; 0.5084 0.7674 0.3509; 0.2974 0.5198 0.3145; 0.2763 0.9914 0.3121; 0.7773 0.9832 0.3094; 0.0489 0.2591 0.2740"}}, "notes_on_the_results": {"doubts": ["The bare film that its change counts from is only metastable, 1.18 J/m² over one that has left the phase, in r²SCAN+rVV10."]}, "run_times": ["a crystal's r²SCAN+rVV10 relaxation in VASP, with steps from PET-MAD, 2 runs (2 to 4 atoms): 236 to 391 s each on 8 vCPUs (AMD EPYC).", "a search of the faces with the learned potential PET-MAD, 5 runs (20 to 110 atoms): 68 to 1,314 s each on 16 vCPUs (AMD EPYC, Intel Xeon).", "a film's r²SCAN+rVV10 relaxation in VASP, with steps from PET-MAD, 4 runs (20 atoms): 251 to 1,578 s each on 16 vCPUs (AMD EPYC, Intel Xeon).", "a film's r²SCAN+rVV10 relaxation in VASP, with steps from PET-MAD, 10 runs (110 atoms): 910 to 5,057 s each on 32 vCPUs (AMD EPYC, Intel Xeon).", "relaxations with the learned potential PET-MAD, 3 runs (20 to 110 atoms): 53 to 60 s each on 8 vCPUs (AMD EPYC, Intel Xeon).", "a film's single points in VASP, in r²SCAN+rVV10, r²SCAN, PBEsol and the LDA, with Bader's charges by critic2 (110 atoms): 4,627 s on 32 vCPUs (Intel Xeon).", "a film's one-shot HSE06 single point in VASP, after one in r²SCAN+rVV10 (110 atoms): 3,134 s on 32 vCPUs (Intel Xeon).", "a crystal's single points in VASP, in r²SCAN+rVV10, r²SCAN, PBEsol and the LDA, with Bader's charges by critic2, 4 runs (2 to 8 atoms): 116 to 286 s each on 8 vCPUs (AMD EPYC).", "a crystal's one-shot HSE06 single point in VASP, after one in r²SCAN+rVV10, 4 runs (2 to 8 atoms): 186 to 384 s each on 8 vCPUs (AMD EPYC, Intel Xeon).", "a film's single points in VASP, in r²SCAN+rVV10, r²SCAN, PBEsol and the LDA, with Bader's charges by critic2 (20 atoms): 526 s on 16 vCPUs (AMD EPYC).", "a film's r²SCAN+rVV10 single point in VASP, as a triplet (20 atoms): 984 s on 16 vCPUs (AMD EPYC).", "a film's one-shot HSE06 single point in VASP, after one in r²SCAN+rVV10 (20 atoms): 945 s on 16 vCPUs (AMD EPYC).", "a molecule's r²SCAN+rVV10 relaxation in VASP, and its single points in the other functionals (3 atoms): 457 s on 16 vCPUs (AMD EPYC)."]}